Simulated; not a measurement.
{"formula": "InSn4", "space_group": "Immm", "property": "optical response and colour of a metal", "method": {"name": "r²SCAN", "program": "dft", "known_error": "In our tests on 21 metals, its reflectance near 633 nm missed the measured one by 4 percentage points in the median, but by 19 to 28 in copper, TiN and AuAl₂, and in an earlier test by 38 in VN."}, "notes": ["The spectrum is that of independent particles, without local fields or spin–orbit coupling. The free electrons' damping isn't calculated, but taken as 0.1 eV. The transitions between bands are smeared by 0.1 eV, and their lifetimes, which would smooth peaks and dips, are left out.", "A reflectance is a flat surface's at normal incidence, and the colour is that of its mirror reflection in daylight. They and ε are means over polarisations. The film is free-standing and has that mean ε, and the sunlight is AM1.5G. The sphere is far smaller than the wavelength, and a value for a range is a mean over photon energy. The dip is the lowest clear local minimum from 390 to 750 nm, and its place is only rough.", "The lowest plasmon is taken as the first energy at which ε₁ rises through zero with an ε₂ under 2, or under 5 if that zero is sharp. The strongest peak of energy loss can lie far higher. Over 8 eV ε₁ often grazes zero, so the plasmon can be many eV wide, and another zero could have counted. Its energy hasn't been tested against measurement.", "The remaining notes are on the crystal's structure and ground state.", "r²SCAN puts grey tin, the reference for Sn, about 0.1 eV per atom too far below white tin, the metal (against the real difference in Mehl et al., arXiv:2010.07168). So a metal's formation energy can be about 0.1 eV too high for each Sn atom, as our fit to measured intermetallics also finds, with a wide scatter. That changes its energy above the hull only where elemental Sn is a competing phase."], "structure": {"cell": {"a": 3.26, "b": 5.099, "c": 16.404}, "sites": [["In", "2a", 0, 0, 0], ["Sn", "4i", 0, 0, 0.1971], ["Sn", "4i", 0, 0, 0.3952]], "relaxed_in": "r²SCAN", "starting_structure": "a calculated one from the Alexandria database"}, "values": {"unscreened_plasma_energy_of_free_electrons_eV": 9.58, "least_unscreened_plasma_energy_over_polarisations_eV": 8.61, "polarisation_of_plasmon_and_onset": "along a", "lowest_plasmon_eV": 12.78, "interband_onset_eV": null, "reflectance_percent": {"450 nm": 86, "550 nm": 85, "633 nm": 83, "650 nm": 82}, "permittivity_at_633_nm": {"ε1": -38, "ε2": 31}, "dip_in_reflectance": {"wavelength_nm": 720, "reflectance_percent": 81}, "interband_ε2": {"0.5 eV": 117, "0.75 eV": 50, "1 eV": 36, "1.25 eV": 32, "1.5 eV": 34, "2 eV": 29, "3 eV": 8.0, "5 eV": 1.3}, "plasmonic_quality_−ε1/ε2_at_633_nm": 1.2, "colour_CIELAB": {"L*": 94, "a*": -1, "b*": -1, "C*": 1}, "sunlight_absorbed_by_an_opaque_piece_percent": 13, "daylight_through_a_10_nm_film_percent": 10, "width_of_hyperbolic_range_eV": 0.0, "absorption_of_a_small_sphere_in_water_um2_per_um3": {"400 to 700 nm": 4.5, "700 to 1350 nm": 1.5}, "mean_interband_ε2_from_800_to_2500_nm": 45}, "ground_state": {"method": "r²SCAN", "program": "dft", "energy_above_hull_meV_per_atom": 193, "magnetic_order": "none"}, "notes_on_the_results": {"notes": ["The free electrons' plasma energy is 9.58 eV (10.3 along a, 9.8 along b and 8.6 along c). The plasmon is given for light polarised along a, where the crystal conducts best. With the transitions between bands, the lowest plasmon lies at 12.78 eV, where that polarisation's ε₁ rises through zero and ε₂, with the free electrons' part, is 0.14.", "For light polarised along a, the ε₂ of the transitions between bands is already over 1 at 0.3 eV, the lowest energy that is looked at, so no onset is given. A clear window, in which it stays under 1 just above the plasmon, is looked for only where the plasmon lies under 5 eV.", "At 633 nm, depending on the polarisation, it reflects 81% along a, 83% along b and 84% along c, a contrast of 3 points.", "The absorption of a small sphere of it in water has no strong, clear peak between 0.5 and 5 eV, but rises to 46 μm² per μm³ by 5 eV. The sphere's plasmon needs ε₁ near −3.5 and a small ε₂.", "The remaining notes are on the crystal's structure and ground state.", "Another structure of this formula, one from the Materials Project in space group Cmmm, lies 87 meV per atom below the crystal."]}, "run_times": {"this_property": ["r²SCAN single point with independent-particle optics (5 atoms, 480 k-points, 240-point k-mesh for the optics, 75 bands, k·p interpolation between the k-points): 83 s on 4 vCPUs (AMD EPYC)."]}}